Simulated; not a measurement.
{"formula": "LaScGa2Al2", "space_group": "P-3m1", "property": "surface energy and work function", "of": {"face": "(1 0 -1 1)", "terminations": ["Sc, with Ga at 0.42 Å beneath it as cut", "Ga, with Al at 1.14 Å beneath it as cut"]}, "method": {"name": "r²SCAN on a slab", "program": "dft", "known_error": "In our r²SCAN tests, work functions were 0.2 eV too low on average and up to 0.7 (37 faces of 16 crystals), and five elements' mean surface energies within 21% of measurement; compounds' are untested."}, "notes": ["The surface stress is rough: in our test on one face of a metal, it went from 0.8 to 1.9 N/m with the mesh and the thickness.", "The cut breaks 11.0 La–Ga (3.31 Å), 8.2 Sc–Al (2.98 Å), 8.2 Sc–Ga (2.98 Å), 5.5 Ga–Al (2.56 Å), 5.5 La–Al (3.32 Å) and 2.7 La–Sc (3.63 Å) bonds per nm², for the two new faces together.", "The slab's two sides differ, so its energy and stress are their means, and any pair of numbers is in the order of the terminations.", "The slab is bare and stoichiometric. A learned potential (PET-OMat) chose its cut and starting positions, from which r²SCAN relaxed it, with its middle held. A reconstruction may have been missed, and no other thickness was tried."], "structure": {"cell": {"a": 4.44, "c": 7.254}, "sites": [["La", "1a", 0, 0, 0], ["Sc", "1b", 0, 0, 0.5], ["Ga", "2d", "1/3", "2/3", 0.2892], ["Al", "2d", "1/3", "2/3", 0.7101]], "relaxed_in": "r²SCAN", "starting_structure": "a calculated one from the Alexandria database", "slab": {"atoms": 30, "thickness_A": 17.0, "surface_cell": {"a": 4.44, "b": 8.51, "gamma": 74.9}}}, "values": {"mean_surface_energy_J_per_m2": 1.23, "work_function_eV": [3.15, 4.0], "mean_tensile_surface_stress_averaged_over_directions_N_per_m": 0.8, "outer_atoms_move_out_from_slab_middle_A": [{"Sc": -0.15}, {"Ga": -0.22}]}, "ground_state": {"method": "r²SCAN", "program": "dft", "energy_above_hull_meV_per_atom": 65, "magnetic_order": "none"}, "notes_on_the_results": {"notes": ["Another cut of this face gives 1.17 J/m²."]}, "run_times": {"this_property": ["The learned potential PET-OMat, first guess at the structure, which DFT may not use (6 atoms): 9 s on 4 vCPUs (AMD EPYC).", "The learned potential PET-OMat, screening and relaxations of candidate slabs, 3 runs (at most 112 atoms): from 31 s (1 face) to 3.2 min (12 faces) on 16 vCPUs (AMD EPYC), summing to 4.6 min.", "r²SCAN relaxation in a fixed cell, 5 runs (cell with vacuum): from 15 s (12 atoms, 81 k-points, 4 steps) to 1.7 min (30 atoms, 45 k-points, 6 steps) on 16 vCPUs, summing to 4.7 min.", "r²SCAN single point, 4 runs: from 20 s (6 atoms, 1,521 k-points) to 84 s (6 atoms, 1,820 k-points) on 4 vCPUs (Intel Xeon), summing to 3.7 min.", "r²SCAN single point, 6 runs: from 40 s (24 atoms, 104 k-points, cell with vacuum) to 2.0 min (30 atoms, 91 k-points, cell with vacuum) on 16 vCPUs, summing to 6.9 min.", "Together these used 4.6 vCPU-hours.", "These runs were for 5 cuts of its faces together."]}}